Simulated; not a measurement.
{"formula": "Cs3HgF6", "space_group": "P2_1/c", "property": "band gap", "method": {"name": "HSE06, without phonons or spin–orbit coupling, but for the values that name the coupling", "program": "dft", "known_error": "We have no test on such magnets, and in our tests on 44 magnetic insulators of 3d metals HSE06 missed the measured gap by 0.7 eV on average."}, "notes": ["Whether the gap is direct is judged in the zone of the magnetic cell, which is twice as large as the crystal's primitive cell and folds its bands.", "That is with the moments along c, and is only an estimate, since a magnet's band edges may be other states in the two methods.", "The remaining notes are on the crystal's structure and ground state.", "r²SCAN can choose the wrong magnetic order, or give one to a crystal that really has none."], "caution": "The crystal's structure or ground state is in some doubt; see the notes after the results.", "structure": {"cell": {"a": 6.963, "b": 7.061, "c": 11.722, "beta": 125.43}, "sites": [["Cs", "2a", 0, 0, 0], ["Cs", "4e", 0.2694, 0.0318, 0.7517], ["Hg", "2d", 0.5, 0, 0.5], ["F", "4e", 0.2027, 0.0469, 0.2959], ["F", "4e", 0.3026, 0.6906, 0.0339], ["F", "4e", 0.3759, 0.2501, 0.0756]], "relaxed_in": "r²SCAN", "starting_structure": "a calculated one from the Alexandria database"}, "values": {"band_gap_eV": 1.53, "gap_type": "direct", "least_direct_gap_eV": 1.53, "band_gap_with_spin_orbit_eV": 1.55, "sizes_of_the_largest_moments_within_atomic_spheres_μB": {"Hg": 0.36, "F": 0.17}}, "ground_state": {"method": "r²SCAN", "program": "dft", "energy_above_hull_meV_per_atom": 14, "band_gap_eV": 0.37, "band_gap_with_spin_orbit_eV": 0.39, "magnetic_order": "antiferromagnetic"}, "notes_on_the_results": {"notes": ["The gap with spin–orbit coupling is HSE06's, plus the 0.02 eV that the coupling adds to the gap in r²SCAN on this structure.", "The coupling changes the ground state's gap by at most a third, and on average narrows its direct gaps by under a third of the least one, so the bands are taken not to be inverted by it.", "The remaining notes are on the crystal's structure and ground state.", "The ground state's band edges weren't searched for again with spin–orbit coupling, so its gap with that may be too wide."]}, "run_times": {"this_property": ["HSE06 single point with band energies (40 atoms, 9 k-points, bands at 10 k-points, spin-polarised): 2.7 min on 32 vCPUs (Intel Xeon)."]}}